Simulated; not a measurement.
{"formula": "K3TlBi2Se6", "space_group": "C2/m", "property": "relaxed structure and formation energy", "method": {"name": "r²SCAN+rVV10", "program": "dft"}, "notes": ["A learned potential took the relaxation's first steps, and DFT finished it. No distortion of lower symmetry was looked for, except any that an order of spins or orbitals brings, so the crystal may be unstable against one.", "The values with spin–orbit coupling rest on a further run, with no atom moved. All the others leave it out. In our tests on four compounds of Pb, formation energies lay 0.12 eV per atom below measured enthalpies on average without the coupling, and 0.03 below with it.", "The hull is built from a list of measured and predicted phases of these elements, in the same method. Most of those were relaxed by a learned potential and then loosely by DFT, which in a few left the potential's cell as it was.", "Without spin–orbit coupling, which lowers free atoms of Tl, Pb, Bi and Po, the cohesive energy is too high.", "A label such as K1 counts that element's sites, in the structure's order.", "The formation energy is relative to bcc K, hcp Tl, rhombohedral Bi and trigonal Se.", "Our list of phases has no other structure of this formula, so none was compared.", "Without spin–orbit coupling, a narrow gap in r²SCAN+rVV10 of a compound of Sb, Te, Hg or Tl can be too wide as well as too narrow."], "values": {"formation_energy_eV_per_atom": -0.854, "energy_above_hull_meV_per_atom": 35, "cohesive_energy_eV_per_atom": 3.06, "band_gap_eV": 1.05, "gap_is_direct": false, "least_direct_gap_eV": 1.33, "density_g_per_cm3": 5.69, "volume_Å3_per_atom": 29.51, "magnetic_order": "none", "formation_energy_with_spin_orbit_eV_per_atom": -0.797, "band_gap_with_spin_orbit_eV": 1.01, "least_direct_gap_with_spin_orbit_eV": 1.31, "dimensions_of_bonding": 3, "is_polar": false, "nearest_neighbours_Å": {"Tl–Se": 2.88, "Bi–Se": 2.95, "K–Se": 3.26}, "neighbours": {"K1": "6 Se (4 at 3.26 and 2 at 3.32 Å) [KSe₆ octahedron, angles 79 to 101°]", "K2": "6 Se (2 at 3.26, 2 at 3.28 and 2 at 3.30 Å) [KSe₆ octahedron, angles 78 to 101°]", "Tl": "6 Se at 2.88 Å [TlSe₆ octahedron]", "Bi": "6 Se at 2.95 Å [BiSe₆ octahedron, angles 86 to 93°]", "Se1": "1 Tl at 2.88 Å, 2 Bi at 2.95 Å and 3 K (2 at 3.28 and 1 at 3.32 Å)", "Se2": "1 Tl at 2.88 Å, 2 Bi at 2.95 Å and 3 K (2 at 3.26 and 1 at 3.30 Å)"}, "lowest_mixture_of_other_formulas": [{"formula": "KBiSe2", "space_group": "R-3m", "share_of_atoms": 0.667, "formation_energy_eV_per_atom": -0.928}, {"formula": "KTlSe2", "space_group": "I4/mcm", "share_of_atoms": 0.333, "formation_energy_eV_per_atom": -0.808, "structure_is_from": "the Materials Project"}], "energy_above_that_mixture_meV_per_atom": 35}, "structure": {"cell": {"a": 7.32, "b": 12.682, "c": 8.011, "beta": 107.73}, "sites": [["K", "2a", 0, 0, 0], ["K", "4g", 0, 0.3309, 0], ["Tl", "2d", 0, 0.5, 0.5], ["Bi", "4h", 0, 0.1664, 0.5], ["Se", "4i", 0.2455, 0, 0.713], ["Se", "8j", 0.2336, 0.337, 0.7123]], "relaxed_in": "r²SCAN+rVV10", "before_relaxation": {"source": "a calculated one from the Alexandria database", "space_group": "C2/m", "cell": {"a": 7.429, "b": 12.867, "c": 8.151, "beta": 107.69}, "sites": [["K", "2a", 0, 0, 0], ["K", "4g", 0, 0.3316, 0], ["Tl", "2d", 0, 0.5, 0.5], ["Bi", "4h", 0, 0.1664, 0.5], ["Se", "4i", 0.2427, 0, 0.7103], ["Se", "8j", 0.2336, 0.3363, 0.7097]]}}, "notes_on_the_results": {"notes": ["Through its 6 Se, Tl shares edges with 6 Bi. Through its 6 Se, Bi shares edges with 3 Tl and 3 Bi. That count leaves out K.", "No moments survive from a start with parallel spins.", "The band gap is indirect, from a point near k = (0, 0.73, 0) to a point near k = (0.65, 0, −0.56). The least direct gap lies at Γ. Here k is in the reciprocal axes of the conventional cell."], "on_the_method": {"known_error": "On compounds with a large volume per atom in our tests, it missed measured formation enthalpies by 0.06 eV per atom and volumes by 1.7% on average. Its competing phases and elements may have used any of our builds. Put on one zero, their energies agreed within 0.13 meV per atom in nine of ten, but about one magnetic run in fifty ended in another state."}}, "run_times": {"relaxation_and_ground_state": ["The learned potential PET-MAD, first guess at the structure, which DFT may not use (12 atoms): 11 s on 4 vCPUs (AMD EPYC).", "r²SCAN+rVV10 single point, 2 runs (12 atoms, 3×3×3 k-mesh): 12 s and 25 s (spin-polarised) on 4 vCPUs (Intel Xeon).", "r²SCAN+rVV10 single point (12 atoms, 108 k-points): 10 s on 16 vCPUs (Intel Xeon).", "r²SCAN+rVV10 relaxation (12 atoms, 3×3×3 k-mesh, 5 steps): 9 s on 16 vCPUs (AMD EPYC).", "r²SCAN+rVV10 single point with band energies, 2 runs (12 atoms, 30 k-points): 9 s (bands at 78 k-points) and 9 s (bands at 42 k-points) on 16 vCPUs.", "r²SCAN+rVV10+SOC single point with band energies (12 atoms, 3×3×3 k-mesh, bands at 13 k-points): 16 s on 16 vCPUs (Intel Xeon).", "Together these used 17 vCPU-minutes."]}}